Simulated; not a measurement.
{"series": "Knocking atoms off a rearranged form of amorphous InGaZnO₄ with OH, then modified (added HCl: 2 in the cell, or 1.7 per nm²), along the normal", "what_changes": "the kicked atoms", "about": "These values are gathered from the members' own records, and the series may have further members that aren't given here. A pair of members is compared in the methods that have both. The methods disagree on it if two put it in opposite orders, each by more than any stated margin, and it's otherwise too close to tell if one is within that margin. Signs are counted likewise. A percentage is null where the mean size is within the margin. Agreement between methods doesn't show that they're right.", "quantities": [{"quantity": "the least kick that takes it off, in eV", "methods_and_checks": ["Molecular dynamics in r²SCAN in VASP, on few k-points, with each threshold found to within 3%. Where surfaces are compared, each has one site, chosen for its few bonds to the host, and beside a foreign atom if any is. It needn't be the easiest site. A group's atoms all get the same velocity, and the threshold for a recoil of just one of them could be quite different. A sample was searched again in other functionals. Three thresholds in r²SCAN were checked against electron-beam damage. A threshold's largest part is the energy to free an atom, which was checked by 24 elements' cohesive energies, without zero-point or spin–orbit terms. In r²SCAN those are a mean of 0.36 eV (6%) off, and the differences between elements 0.51 eV (25%), of which 94% have the right sign. The three thresholds meet the marks that were set beforehand, and those differences miss theirs, of 20%. Neither check has a surface of this sort, so it's unchecked."], "members": [{"member": "Cl from atom 104, with 1 bond to Ga", "r²SCAN": 5.18}, {"member": "GaCl from atom 78, with 3 bonds to O", "note": "GaCl(OH)₂ leaves. Its own record lists doubts.", "r²SCAN": 8.81}]}, {"quantity": "the frozen removal energy, in eV", "methods_and_checks": ["In VASP, on few k-points. The energy to take the kicked atoms far away with every atom frozen, theirs and the slab's, as single points on the r²SCAN structure. The slab and the free atoms are each neutral, and each the lowest that a few starting spins led to. The other methods start from r²SCAN's electronic states, and only rVV10 has long-range dispersion. Nothing relaxes, so it's more than a desorption energy. It can't be measured."], "members": [{"member": "Cl from atom 104, with 1 bond to Ga", "r²SCAN": 4.59, "r²SCAN+rVV10": 4.7, "PBEsol": 4.7, "RPBE": 4.16, "HSE06": 4.6}, {"member": "GaCl from atom 78, with 3 bonds to O", "note": "Its own record lists doubts.", "r²SCAN": 8.54, "r²SCAN+rVV10": 8.85, "PBEsol": 8.28, "RPBE": 6.7, "HSE06": 8.64}], "agreement": {"margin": 0.1, "all methods": {"on_each_member's_sign": {"agree": 2, "disagree": 0}, "on_each_pair's_order": {"agree": 1, "disagree": 0}}, "r²SCAN+rVV10 against r²SCAN": {"on_each_member's_sign": {"agree": 2, "disagree": 0}, "on_each_pair's_order": {"agree": 1, "disagree": 0}, "mean_difference": 0.21, "mean_absolute_difference_as_percent_of_the_mean_size": 3.2, "mean_absolute_difference_in_changes_between_members_as_percent_of_their_mean_size": 5.1}, "PBEsol against r²SCAN": {"on_each_member's_sign": {"agree": 2, "disagree": 0}, "on_each_pair's_order": {"agree": 1, "disagree": 0}, "mean_difference": -0.075, "mean_absolute_difference_as_percent_of_the_mean_size": 2.8, "mean_absolute_difference_in_changes_between_members_as_percent_of_their_mean_size": 9.4}, "RPBE against r²SCAN": {"on_each_member's_sign": {"agree": 2, "disagree": 0}, "on_each_pair's_order": {"agree": 1, "disagree": 0}, "mean_difference": -1.13, "mean_absolute_difference_as_percent_of_the_mean_size": 17.3, "mean_absolute_difference_in_changes_between_members_as_percent_of_their_mean_size": 35.7}, "HSE06 against r²SCAN": {"on_each_member's_sign": {"agree": 2, "disagree": 0}, "on_each_pair's_order": {"agree": 1, "disagree": 0}, "mean_difference": 0.055, "mean_absolute_difference_as_percent_of_the_mean_size": 0.8, "mean_absolute_difference_in_changes_between_members_as_percent_of_their_mean_size": 2.3}}}]}